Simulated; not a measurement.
{"material": "amorphous Hf₅₂Al₃₈Lu₁₀ oxide", "family": "amorphous high-κ oxides", "design": {"base": "Hf", "second": "Al", "second_percent": 38, "third": "Lu", "third_percent": 10, "fourth": null, "fourth_percent": 0, "nitrogen": 0}, "nominal_atomic_percent": {"Al": 13.77, "Hf": 18.84, "Lu": 3.62, "O": 63.77}, "method": "The learned potential PET-MAD-S 1.6 cooled 6 melts of about 101 atoms (starting temperature 4100 to 4400 K) at 91 to 98 K/ps, with its pressure corrected to DFT's, to 45% of their starting temperature, and then to 300 K in a few ps. r²SCAN+rVV10 then relaxed each glass's atoms and volume at 0 K. Springs kept the hot anions from pairing. So fast a quench leaves more disorder than a real glass has, and the composition may really crystallise or unmix. VASP then calculated the cells in r²SCAN+rVV10 at one k-point, without spin. A cell counts as relaxed if no force is over 0.15 eV/Å. A learned potential proposes how the ions follow a strain or a field, and directions in which it slides are pinned. That can leave one cell's modulus a fifth too high. The moduli are Voigt's averages, an upper bound. Neighbours are counted within 1.32 times the cation's usual distance to its three nearest anions, and their means are over the cations. The mean bond length averages each kind of bond's median. The formation energy is from the elements' crystals and molecules, whose runs had their own cutoff and k-meshes, with no correction. The electrons' responses are plain r²SCAN's. The spectrum is of independent electrons on a finer mesh, with the empty bands raised by HSE06's shift. Tauc's line is fitted where α is 30,000 to 200,000 per cm, and no gap is given where it ends well below the cells' lowest transitions. The index is at 633 nm, from ε∞ in a finite field, with that spectrum's dispersion.", "check_against_measurements": {"summary": "Against measurements on dense films and bulk glasses of oxides and oxynitrides, this method's mean error, and its root-mean-square error in a change, were: density 1% low and 5% (45 cases); Young's modulus 18% low and 21% (29 cases); index 1% high and 3% (34 cases); dielectric constant κ 3% low and 37% (76 cases); Tauc gap 13% low and 23% (31 cases, and 1 with no value). Over amorphous materials of all sorts, they were 1% high and 2% for 50 bond lengths, and 1% high and 13% for 53 coordination numbers. No formation energy or thermal conductivity was compared.", "properties": {"density": {"bar": "met", "least_change_taken_as_resolved": "12%"}, "Young's modulus": {"bar": "missed, with an error in a change of 21% (23% among films), against a bar of 11% and 64% for predicting no change", "least_change_taken_as_resolved": "26%"}, "refractive index": {"bar": "missed, with an error in a change of 4.1% among films, against a bar of 3.5% and 19% for predicting no change", "least_change_taken_as_resolved": "7%"}, "dielectric constant κ": {"bar": "missed, with an error in a change of 37% (45% among films), against a bar of 15% and 90% for predicting no change", "least_change_taken_as_resolved": "57%"}, "Tauc gap": {"bar": "missed, with an error in a change of 23%, against a bar of 9% and 39% for predicting no change", "least_change_taken_as_resolved": "26%"}, "mean bond length": {"bar": "missed, with an error in a change of 2.7% among films, against a bar of 2% and 22% for predicting no change", "least_change_taken_as_resolved": "4%"}, "mean coordination number": {"bar": "missed, with an error in a change of 13% (15% among films), against a bar of 10% and 69% for predicting no change", "least_change_taken_as_resolved": "17%"}}}, "density_g_per_cm3": {"mean": 7.459, "standard_error": 0.054, "cells": 6}, "youngs_modulus_gpa": {"mean": 149.711, "standard_error": 3.488, "cells": 6}, "refractive_index": {"mean": 1.944, "standard_error": 0.006, "cells": 4}, "static_dielectric_constant": {"mean": 14.711, "standard_error": 0.11, "cells": 4}, "tauc_gap_ev": {"mean": 5.644, "standard_error": 0.046, "cells": 4}, "mean_coordination": {"mean": 5.695, "standard_error": 0.058, "cells": 6}, "mean_bond_length_angstrom": {"mean": 2.034, "standard_error": 0.005, "cells": 6}, "formation_energy_ev_per_atom": {"mean": -3.551, "standard_error": 0.005, "cells": 6}, "reuss_lower_bound_on_youngs_modulus_gpa": 140.994, "neighbours": {"Al": {"O": {"number": 4.512, "median_distance_angstrom": 1.802}}, "Hf": {"O": {"number": 6.386, "median_distance_angstrom": 2.109}}, "Lu": {"O": {"number": 6.636, "median_distance_angstrom": 2.264}}, "O": {"Al": {"number": 0.979, "median_distance_angstrom": 1.802}, "Hf": {"number": 1.881, "median_distance_angstrom": 2.109}, "Lu": {"number": 0.377, "median_distance_angstrom": 2.264}}}, "spectrum": {"note": "Near and below the gap it includes the defect states that so fast a quench leaves.", "photon_energy_ev": [4.6, 5.1, 5.6, 6.1, 6.6, 7.1, 7.6, 8.1, 8.6], "epsilon_2": [0.0, 0.0, 0.027, 0.239, 0.783, 1.906, 3.01, 3.797, 4.194]}, "notes_on_the_results": {"remarks": ["HSE06's highest filled and lowest empty levels at Γ, which may be a defect's, lie 5.15, 5.33, 5.40, 5.28 eV apart in the cells. It puts the six levels on each side of the gap 1.15 eV further apart, on average, than r²SCAN does.", "Tauc's line is fitted to the cells' mean r²SCAN spectrum of independent electrons, raised by that much, where α is 30,000 to 200,000 cm⁻¹. α first reaches 10,000 cm⁻¹ at 5.85 eV and 100,000 cm⁻¹ at 6.60 eV.", "The cells' own indices are 1.930, 1.941, 1.943, 1.960, and those cells' mean density is 7.472 g/cm³."]}, "run_times": ["melt and quench on the learned potential PET-MAD-S 1.6 (with VASP's single points, to correct its pressure), 6 runs (97 to 102 atoms): 8,352 to 9,104 s each on 4 vCPUs (AMD EPYC).", "r²SCAN+rVV10 relaxation in VASP, 6 runs (97 to 102 atoms): 566 to 1,826 s each on 16 vCPUs (AMD EPYC, Intel Xeon).", "r²SCAN response to a field in VASP, 4 runs (97 to 102 atoms): 1,646 to 2,891 s each on 16 vCPUs (AMD EPYC).", "r²SCAN+rVV10 force constants in VASP, 4 runs (97 to 102 atoms): 819 to 982 s each on 16 vCPUs (AMD EPYC, Intel Xeon).", "r²SCAN+rVV10 elastic constants in VASP, 6 runs (97 to 102 atoms): 1,143 to 2,113 s each on 16 vCPUs (AMD EPYC).", "HSE06 levels in VASP, 4 runs (97 to 102 atoms): 305 to 455 s each on 16 vCPUs (AMD EPYC).", "r²SCAN optical spectrum in VASP, 4 runs (97 to 102 atoms): 741 to 1,181 s each on 16 vCPUs (AMD EPYC, Intel Xeon)."]}